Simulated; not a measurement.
{"formula": "NiIr2Pt", "space_group": "I-4m2", "property": "orbital make-up of the electronic states", "method": {"name": "r²SCAN, with Löwdin's projections of the states", "program": "our DFT code", "known_error": "In our tests on 61 crystals, our DFT code and VASP agreed within 0.05 eV on a centre and 1 point on a share nine times in ten, but another choice of orbitals often changes a share by 10 to 60% of itself, and typically moves a centre by 0.1 eV, or by 0.3 for an early metal's d and 0.7 for a metal's p."}, "notes": ["Our DFT code projects the states on free atoms' orbitals, made orthogonal by Löwdin's method, and our own script averages over energy, so counts and shares are approximate.", "A shell's centre is the mean energy of the middle 80% of its filled states, over all its element's atoms, and its marks are the means around their 10% and 90% points. Its count includes its share of the bonds, so a formally empty shell has one too.", "Energies are from the Fermi level, and states are counted down to −12 eV. A shell may have gaps between its marks, so its centre is a mean and needn't be a level. Weight in a distant band can pull a mark far out, and the centre too.", "Densities of states are of both spins, and are converged to about 5%, except beside narrow peaks and in dips. Those at the Fermi level are averaged over about 0.1 eV, so beside a steep edge they take in its tail.", "The rest of the states lies in shells that aren't named, such as most elements' outer s, or in no orbital, as between the atoms. Most metals' empty p shells aren't projected on, so their neighbours' counts and shares take in part of that weight.", "These states are calculated without spin–orbit coupling, which would split Ir 5d and Pt 5d.", "The remaining notes are on the crystal's structure and ground state.", "r²SCAN can give a metal moments that are too large, or that the real one lacks, and can choose the wrong order."], "structure": {"cell": {"a": 3.798, "c": 7.566}, "sites": [["Ni", "2a", 0, 0, 0], ["Ir", "2b", 0, 0, 0.5], ["Ir", "2c", 0, 0.5, 0.25], ["Pt", "2d", 0, 0.5, 0.75]], "relaxed_in": "r²SCAN", "starting_structure": "a calculated one from the Alexandria database"}, "values": {"filled_shells": {"Ni 3d": {"electrons_per_atom": 8.8, "centre_eV": -2.02, "lower_mark_eV": -4.3, "upper_mark_eV": -0.5}, "Ir 5d": {"electrons_per_atom": 7.9, "centre_eV": -3.67, "lower_mark_eV": -6.5, "upper_mark_eV": -0.8}, "Pt 5d": {"electrons_per_atom": 8.8, "centre_eV": -4.34, "lower_mark_eV": -6.7, "upper_mark_eV": -1.2}}, "states_at_the_fermi_level_per_eV_per_atom": 0.79, "mean_states_per_eV_per_atom_in_ranges_from_the_fermi_level": {"−1.5 to 0 eV": 1.27, "−0.3 to 0 eV": 0.97, "0 to 0.3 eV": 0.83, "0 to 1.5 eV": 0.86}, "shares_at_the_fermi_level_percent": {"Ir 5d": 47, "Ni 3d": 32, "Pt 5d": 16, "the rest": 6}, "states_at_the_fermi_level_per_eV_per_atom_of_its_element": {"Ni 3d": 1.01, "Ir 5d": 0.74, "Pt 5d": 0.49}}, "ground_state": {"method": "r²SCAN", "program": "our DFT code", "energy_above_hull_meV_per_atom": 66, "magnetic_order": "ferromagnetic"}, "notes_on_the_results": {"notes": ["Within 1.5 eV of the Fermi level the density of states, per eV and atom and averaged over about 0.1 eV, is highest (1.51) at −1.05 eV. Within 1.5 eV of the Fermi level it is lowest (0.31) at the upper end of that range."]}, "run_times": {"this_property": ["Our DFT code, r²SCAN single point with density of states (4 atoms, 11×11×11 k-mesh, 19×19×19 k-mesh for the density of states, spin-polarised): 43 s on 16 vCPUs (Intel Xeon)."]}}